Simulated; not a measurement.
{"formula": "Cm4Rh3Cu", "space_group": "Pmm2", "property": "relaxed structure and formation energy", "method": {"name": "r²SCAN", "program": "dft", "known_error": "On compounds of Pa to Cm in our tests, with or without rVV10, it missed over 50 measured formation enthalpies by 0.07 to 0.08 eV per atom and 147 volumes by 2.2% on average."}, "notes": ["DFT took every step of the relaxation. No distortion of lower symmetry was looked for, except any that an order of spins or orbitals brings, so the crystal may be unstable against one.", "The values with spin–orbit coupling rest on a further run, with no atom moved and the spins started along c. All the others leave it out. With Pa to Cm we haven't tested the coupling's effect on the formation energy against measurement, and it can differ much between functionals and between programs.", "The hull is built from a list of measured and predicted phases of these elements, in the same method. Most of those were relaxed by a learned potential and then loosely by DFT, which in a few left the potential's cell as it was.", "In our tests the cohesive energies of 22 transition metals missed by 0.4 eV per atom on average, and a compound carries its elements' errors in proportion.", "In our tests the cohesive energies of Th to Cm missed by up to 1 eV per atom.", "The density takes Cm's mass number as 247.", "The states at the Fermi level are averaged over about 0.1 eV.", "A label such as Cm1 counts that element's sites, in the structure's order.", "Our list of phases has no other structure of this formula, so none was compared.", "Nearly all the compounds of Cm from which the hull is built are copies of like elements' compounds, so a missing competing phase is likelier than usual.", "Curium has no stable isotope, so this crystal is radioactive.", "r²SCAN can choose the wrong magnetic order in a metal."], "caution": "Some of these results are doubtful; see the notes after them.", "values": {"formation_energy_eV_per_atom": -0.632, "energy_above_hull_meV_per_atom": 9, "cohesive_energy_eV_per_atom": 5.05, "band_gap_eV": 0.0, "states_at_fermi_level_per_eV_per_atom": 0.58, "unenhanced_sommerfeld_coefficient_mJ_per_K2_per_mol_of_atoms": 1.36, "density_g_per_cm3": 12.95, "volume_Å3_per_atom": 21.8, "magnetic_order": "antiferromagnetic", "kind_of_order_is_decided_in_this_method": true, "net_moment_μB_per_formula_unit": 0.0, "formation_energy_with_spin_orbit_eV_per_atom": -0.651, "band_gap_with_spin_orbit_eV": 0.0, "states_at_fermi_level_with_spin_orbit_per_eV_per_atom": 0.62, "dimensions_of_bonding": 3, "is_polar": true, "nearest_neighbours_Å": {"Rh–Cu": 2.63, "Cm–Rh": 2.83}, "neighbours": {"Cm1": "3 Rh (1 at 2.83 and 2 at 3.01 Å) and 4 Cu at 2.95 Å", "Cm2": "5 Rh (1 at 2.85 and 4 at 2.95 Å), 2 Cu at 3.02 Å and 6 Cm at 3.69 Å", "Cm3": "7 Rh (4 at 2.91, 1 at 3.07 and 2 at 3.17 Å) and 6 Cm (2 at 3.60 and 4 at 3.69 Å)", "Cm4": "6 Rh (4 at 2.89 and 2 at 3.09 Å) and 1 Cu at 3.14 Å", "Rh1 and Rh2": "7 Cm at 2.83 to 3.17 Å and 2 Rh at 2.89 Å", "Rh3": "2 Cu at 2.63 Å (106° apart) and 7 Cm (4 at 2.95, 2 at 3.01 and 1 at 3.07 Å)", "Cu": "2 Rh at 2.63 Å (106° apart) and 7 Cm (4 at 2.95, 2 at 3.02 and 1 at 3.14 Å)"}, "shortest_distances_of_other_pairs_Å": {"Cu–Cu": 3.88}, "lowest_mixture_of_other_formulas": [{"formula": "Cm5Rh4", "space_group": "Pnma", "share_of_atoms": 0.818, "formation_energy_eV_per_atom": -0.732, "structure_is_by_analogy": true}, {"formula": "CmCu5", "space_group": "P6/mmm", "share_of_atoms": 0.136, "formation_energy_eV_per_atom": -0.14, "structure_is_by_analogy": true}, {"formula": "Cm2RhCu", "space_group": "P2_1/m", "share_of_atoms": 0.045, "formation_energy_eV_per_atom": -0.502, "structure_is_by_analogy": true}], "energy_above_that_mixture_meV_per_atom": 9}, "structure": {"cell": {"a": 3.878, "b": 4.199, "c": 10.71}, "sites": [["Cm", "1a", 0, 0, 0], ["Cm", "1b", 0, 0.5, 0.2835], ["Cm", "1c", 0.5, 0, 0.5012], ["Cm", "1d", 0.5, 0.5, 0.7742], ["Rh", "1a", 0, 0, 0.7355], ["Rh", "1b", 0, 0.5, 0.55], ["Rh", "1c", 0.5, 0, 0.2148], ["Cu", "1d", 0.5, 0.5, 0.0674]], "relaxed_in": "r²SCAN", "before_relaxation": {"source": "a guess, made by putting other elements into another crystal's structure, with its cell estimated from like compounds, by learned potentials and a fit to DFT's volumes", "space_group": "Pmm2", "cell": {"a": 3.831, "b": 4.311, "c": 10.594}, "sites": [["Cm", "1a", 0, 0, 0], ["Cm", "1b", 0, 0.5, 0.283], ["Cm", "1c", 0.5, 0, 0.4998], ["Cm", "1d", 0.5, 0.5, 0.7732], ["Rh", "1a", 0, 0, 0.7322], ["Rh", "1b", 0, 0.5, 0.5511], ["Rh", "1c", 0.5, 0, 0.2114], ["Cu", "1d", 0.5, 0.5, 0.0662]]}}, "notes_on_the_results": {"notes": ["One compound that might be among its lowest competing phases, Cm₃₁Rh₂₀ (structure by analogy, space group I4/mcm, with 102 atoms in its primitive cell), went uncalculated, so the energy above the hull may be too low.", "The formation energy is relative to antiferromagnetic distorted double hcp Cm, fcc Rh and fcc Cu.", "The relaxed crystal is itself among the listed phases, one built by analogy with a form of Sm₄Rh₃Cu.", "In its magnetic order, a distortion shifts atoms by up to 0.02 Å, which is averaged out in the structure that is given."]}, "run_times": {"relaxation_and_ground_state": ["r²SCAN single point, 11 runs (8 atoms, spin-polarised): from 96 s (60 k-points) to 5.1 min (288 k-points, light settings) on 4 vCPUs (Intel Xeon), summing to 45 min.", "r²SCAN single point, 26 runs (spin-polarised): from 40 s (16 atoms, 120 k-points, light settings) to 3.3 min (16 atoms, 144 k-points, light settings) on 16 vCPUs, summing to 34 min.", "r²SCAN relaxation, 3 runs (spin-polarised): from 3.5 min (8 atoms, 240 k-points, 6 steps) to 9.8 min (16 atoms, 120 k-points, 10 steps) on 16 vCPUs (Intel Xeon), summing to 20 min.", "r²SCAN single point with band energies (16 atoms, 270 k-points, bands at 195 k-points, spin-polarised): 7.0 min on 16 vCPUs (Intel Xeon).", "r²SCAN single point with density of states (16 atoms, 72 k-points, 576-point k-mesh for the density of states, spin-polarised): 2.6 min on 16 vCPUs (Intel Xeon).", "r²SCAN+SOC single point with density of states (16 atoms, 72 k-points, 576-point k-mesh for the density of states): 35 min on 16 vCPUs (Intel Xeon).", "Together these used 29 vCPU-hours."]}}